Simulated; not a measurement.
{"formula": "LaLuO3", "space_group": "Pnma", "property": "point defect", "of": {"defect": "interstitial H"}, "method": {"name": "HSE06 supercell at one k-point, with the atoms held where r²SCAN left them after a search in PBEsol, and corrected for its size", "program": "VASP 6.6.1, with our DFT code for the band gap and the permittivities, and pydefect 0.10.1 for the correction", "known_error": "Hydrogen's levels were 0.09 eV from measured ones on average in eight semiconductors, though in wide gaps it came out deep where a shallow state is also seen."}, "notes": ["Charges from +1 to −3 were calculated, in a supercell of 80 atoms whose images lie 11.6 Å apart. There, at one mean-value k-point, away from Γ, VASP relaxed 19 defect structures with PBEsol, and then, with r²SCAN, the best at each charge that the defect held. A relaxation stops, often at its first step in the second functional, once it is predicted to gain under 4 meV more in the first or 8 meV in the second, and that gain is counted. One that runs out of steps may have up to 50 meV left. The size correction (after Kumagai and Oba) uses a static permittivity of 27 to 39 by axis.", "The study in r²SCAN has these doubts. A charge more negative than −1 would be unusual for this defect, and isn't counted. Its last electrons may be trapped on the host's atoms beside it. Whether a charge more negative than −1 is stable isn't known, since that turns on an energy that this method can't give. The hybrid ran only on its structures, so a level beside a charge of −2 isn't settled here either.", "Only its likeliest places were calculated, so a lower one may have been missed. Only the nearest neighbours are listed, so longer bonds may be left out.", "The remaining notes are on the crystal's structure and ground state.", "The gap in r²SCAN is typically 20 to 30% too narrow, by our tests."], "caution": "Some of these results are doubtful; see the notes after them.", "values": {"host_band_gap_eV": 6.36, "stable_charges": [1, -1], "further_charges_may_be_stable": true, "transition_levels": [{"charges": "+1/-1", "above_valence_band_eV": 3.66, "below_conduction_band_eV": 2.7}]}, "structure": {"cell": {"a": 6.009, "b": 8.373, "c": 5.818}, "sites": [["La", "4c", 0.0491, 0.25, 0.4856], ["Lu", "4a", 0, 0, 0], ["O", "4c", 0.4498, 0.25, 0.62], ["O", "8d", 0.1963, 0.5637, 0.6947]], "relaxed_in": "r²SCAN", "starting_structure": "a calculated one from the Materials Project"}, "ground_state": {"method": "r²SCAN", "program": "our DFT code", "energy_above_hull_meV_per_atom": 0, "magnetic_order": "none"}, "notes_on_the_results": {"notes": ["VASP then ran HSE06 on five of the defect's structures and on the perfect cell, with the atoms held. Those are the states that were stable in r²SCAN or might become so, and the hybrid hasn't tested any other charge. The valence-band top is the perfect cell's highest level, moved by r²SCAN's step from its k-point to the true top, and the gap of 6.4 eV is HSE06's by our DFT code.", "As the Fermi level rises through the gap, the defect's charge seems to go from +1 to −1, then −2, then −3. (+1/−1) lies 3.66 eV above the valence-band top and 2.70 eV below the conduction-band bottom. It takes more than one electron at once (negative U), and there the charge 0 lies 1.56 eV higher. (−1/−2) isn't settled, and came out 5.61 eV above the valence-band top and 0.76 eV below the conduction-band bottom. (−2/−3) isn't settled, and came out 5.86 eV above the valence-band top and 0.50 eV below the conduction-band bottom.", "Counting from the valence-band top, the study from r²SCAN's energies, in the same gap, has (+1/−1) at 3.58 eV; (−1/−2) at 5.46 eV; (−2/−3) at 5.73 eV. Not all of that study's levels are settled.", "At a charge of +1, it has 1 O at 0.97 Å. At a charge of −1, it has 2 Lu at 2.21 to 2.28 Å, 3 O at 2.28 to 2.36 Å and 2 La at 2.37 to 2.46 Å. At a charge of −2, with one unpaired electron and 62% of the atoms' spin on one La and one Lu, it has 2 Lu at 2.16 Å, 3 O at 2.33 to 2.39 Å and 2 La at 2.44 Å, and one O atom has moved 0.9 Å away from it. At a charge of −3, it has 2 Lu at 2.10 Å, 3 O at 2.32 to 2.45 Å and 2 La at 2.41 to 2.51 Å, and one O atom has moved 1.1 Å away from it.", "Much of the conduction-band bottom lies on La, whose 4f levels r²SCAN misplaces, so the defect's levels are less sure than usual.", "HSE06 often makes so wide a gap too narrow, by a few tenths of an eV or, in the widest, by over 2 eV, so levels may lie further from one edge or both than is given, and one just inside the true gap may be missed."]}, "run_times": {"this_property": ["Our DFT code, r²SCAN single point (20 atoms, 36 k-points): 9 s on 4 vCPUs (Intel Xeon 6975P-C).", "Our DFT code, HSE06 single point with band energies (20 atoms, 24 k-points, bands at 1 k-point): 79 s on 16 vCPUs (AMD EPYC).", "Our DFT code, r²SCAN single point with band energies (20 atoms, 64 k-points, bands at 4 k-points): 56 s on 4 vCPUs (Intel Xeon).", "Our DFT code, r²SCAN DFPT Γ-point phonons, permittivity and Born charges with their ground state (20 atoms, 36 k-points, further k-points of its own for the field's response): 2.8 min on 4 vCPUs (Intel Xeon 6975P-C).", "pydefect, finite-size charge corrections, 25 runs: 2 to 6 s each on 4 vCPUs, summing to 75 s.", "Its runs, timed or not, include those on the perfect crystal, and the semilocal search for the defect's structures."]}}